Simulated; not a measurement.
{"formula": "Ag3NbTe2S2", "space_group": "Cmm2", "property": "effective masses", "method": {"name": "r²SCAN+rVV10 without spin–orbit coupling or phonons, as the bare bands' conductivity masses, averaged over each edge's carriers at 300 K", "program": "The DFT code and BoltzTraP2 26.3.1", "known_error": "In our tests against HSE06 with spin–orbit coupling, r²SCAN's mean masses were 8% off for the electrons of 12 semiconductors and 13% off for the holes of nine, which were mostly too light."}, "notes": ["A carrier's mass is the harmonic mean over directions.", "The distance to the next band is the least at one k-point, among the states within 0.1 eV of the edge.", "Spin–orbit coupling on its heavy atoms can change the masses markedly.", "Coordinates of k are in the reciprocal axes of the conventional cell.", "The remaining notes are on the crystal's structure and ground state.", "r²SCAN+rVV10 puts Cu's and Ag's filled d levels too high, so such a compound's gap is typically 0.6 to 1.1 eV too narrow, and can close."], "structure": {"cell": {"a": 8.4, "b": 9.036, "c": 6.126}, "sites": [["Ag", "2a", 0, 0, 0], ["Ag", "4c", 0.25, 0.25, 0.4954], ["Nb", "2a", 0, 0, 0.4981], ["Te", "4d", 0.267, 0, 0.7504], ["S", "4e", 0, 0.2091, 0.2779]], "relaxed_in": "r²SCAN+rVV10", "starting_structure": "a calculated one from the Open Quantum Materials Database"}, "values": {"electron_mass_mₑ": 1.2, "electron_masses_by_direction_mₑ": {"along a": 0.73, "along b": 1.5, "along c": 1.9}, "electron_density_of_states_mass_mₑ": 1.3, "effective_density_of_conduction_states_at_300_K_per_cm3": 3.7e+19, "conduction_bottom_at": "zone-boundary point k = (0, 0, 0.5)", "distance_to_the_next_conduction_band_eV": 0.36, "hole_mass_mₑ": 0.56, "hole_masses_by_direction_mₑ": {"along a": 0.38, "along c": 0.67, "along b": 0.85}, "hole_density_of_states_mass_mₑ": 0.6, "effective_density_of_valence_states_at_300_K_per_cm3": 1.2e+19, "valence_top_at": "zone-boundary point k = (0, 1, 0.5)", "distance_to_the_next_valence_band_eV": 0.01}, "ground_state": {"method": "r²SCAN+rVV10", "program": "dft", "energy_above_hull_meV_per_atom": 137, "magnetic_order": "none"}, "run_times": {"this_property": ["r²SCAN+rVV10 single point with band energies (8 atoms, 36 k-points, bands at 48 k-points): 19 s on 4 vCPUs (AMD EPYC).", "r²SCAN+rVV10 single point with band energies, 5 runs (8 atoms, 36 k-points): from 12 s (bands at 89 k-points) to 23 s (bands at 275 k-points) on 16 vCPUs (AMD EPYC), summing to 84 s.", "BoltzTraP2, band interpolation and Boltzmann transport (8 atoms, 5 bands, 627 irreducible k-points): 21 s on 4 vCPUs (AMD EPYC).", "Together these used 25 vCPU-minutes."]}}